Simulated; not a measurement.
{"formula": "YMg", "space_group": "Cmmm", "property": "orbital make-up of the electronic states", "method": {"name": "r²SCAN, with Löwdin's projections of the states", "program": "our DFT code", "known_error": "In our tests on 61 crystals, our DFT code and VASP agreed within 0.05 eV on a centre and 1 point on a share nine times in ten, but another choice of orbitals often changes a share by 10 to 60% of itself, and typically moves a centre by 0.1 eV, or by 0.3 for an early metal's d and 0.7 for a metal's p."}, "notes": ["Our DFT code projects the states on free atoms' orbitals, made orthogonal by Löwdin's method, and our own script averages over energy, so counts and shares are approximate.", "A shell's centre is the mean energy of the middle 80% of its filled states, over all its element's atoms, and its marks are the means around their 10% and 90% points. Its count includes its share of the bonds, so a formally empty shell has one too.", "Energies are from the Fermi level, and states are counted down to −17 eV. A shell may have gaps between its marks, so its centre is a mean and needn't be a level. Weight in a distant band can pull a mark far out, and the centre too.", "Densities of states are of both spins, and are converged to about 5%, except beside narrow peaks and in dips. Those at the Fermi level are averaged over about 0.1 eV, so beside a steep edge they take in its tail.", "The rest of the states lies in shells that aren't named, such as most elements' outer s, or in no orbital, as between the atoms. Most metals' empty p shells aren't projected on, so their neighbours' counts and shares take in part of that weight.", "The d shell of Y is wide enough to take in part of the neighbours' states, so its weight in the filled states and at the Fermi level can be too high.", "The remaining notes are on the crystal's structure and ground state.", "r²SCAN can give a metal moments that are too large, or that the real one lacks, and can choose the wrong order."], "structure": {"cell": {"a": 5.209, "b": 20.677, "c": 5.178}, "sites": [["Y", "2a", 0, 0, 0], ["Y", "4i", 0, 0.1927, 0], ["Y", "4j", 0, 0.3119, 0.5], ["Mg", "2c", 0.5, 0, 0.5], ["Mg", "4i", 0, 0.4103, 0], ["Mg", "4j", 0, 0.0895, 0.5]], "relaxed_in": "r²SCAN", "starting_structure": "a calculated one from the Open Quantum Materials Database"}, "values": {"filled_shells": {"Y 4d": {"electrons_per_atom": 2.4, "centre_eV": -0.99, "lower_mark_eV": -2.5, "upper_mark_eV": -0.2}}, "states_at_the_fermi_level_per_eV_per_atom": 0.56, "mean_states_per_eV_per_atom_in_ranges_from_the_fermi_level": {"−1.5 to 0 eV": 0.84, "−0.3 to 0 eV": 0.96, "0 to 0.3 eV": 0.48, "0 to 1.5 eV": 0.71}, "shares_at_the_fermi_level_percent": {"Y 4d": 73, "the rest": 27}, "states_at_the_fermi_level_per_eV_per_atom_of_its_element": {"Y 4d": 0.82}}, "ground_state": {"method": "r²SCAN", "program": "our DFT code", "energy_above_hull_meV_per_atom": 42, "magnetic_order": "antiferromagnetic"}, "notes_on_the_results": {"notes": ["Within 1.5 eV of the Fermi level the density of states, per eV and atom and averaged over about 0.1 eV, is highest (1.18) at −0.50 eV. It stays above half of that from −1.28 to −0.03 eV. Within 1.5 eV of the Fermi level it is lowest (0.44) at +0.10 eV.", "The remaining notes are on the crystal's structure and ground state.", "The crystal lies 42 meV per atom above another structure of this formula, a measured one (COD 1539461) in space group Pm-3m."]}, "run_times": {"this_property": ["Our DFT code, r²SCAN single point with density of states, 2 runs (20 atoms, 7×7×7 k-mesh, 13×13×13 k-mesh for the density of states, spin-polarised): 2.6 to 2.8 min each on 16 vCPUs (AMD EPYC)."]}}